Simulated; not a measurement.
{"formula": "AcFe2I8", "space_group": "Cm", "property": "altermagnetism and spin splitting", "method": {"name": "r²SCAN+U+rVV10 (U = 2.5 eV on Fe)", "program": "dft", "known_error": "Its classing of a given order agreed with a second analysis for all 137 antiferromagnets in our tests, so it is as sure as the calculated order and structure."}, "notes": ["The values leave out spin–orbit coupling.", "The remaining notes are on the crystal's structure and ground state.", "In our tests on five chlorides and bromides, the gap in r²SCAN with a U was up to 1.5 eV too narrow.", "With spin–orbit coupling a gap in r²SCAN+U+rVV10 is usually too narrow, so it needn't be nearer the real one than the gap without.", "r²SCAN+U+rVV10 can choose the wrong magnetic order, or give one to a crystal that really has none.", "With a U, an order of the d orbitals can distort a crystal far more than it really does."], "caution": "The crystal's structure or ground state is in some doubt; see the notes after the results.", "structure": {"cell": {"a": 15.33, "b": 8.598, "c": 7.203, "beta": 93.9}, "sites": [["Fe", "2a", 0, 0, 0], ["Fe", "2a", 0.3636, 0, 0.2633], ["Ac", "2a", 0.1781, 0, 0.6505], ["I", "2a", 0.004, 0, 0.3737], ["I", "2a", 0.3683, 0, 0.9052], ["I", "2a", 0.5175, 0, 0.4012], ["I", "2a", 0.8415, 0, 0.8625], ["I", "4b", 0.094, 0.2531, 0.9085], ["I", "4b", 0.2783, 0.242, 0.3698]], "relaxed_in": "r²SCAN+U+rVV10 (U = 2.5 eV on Fe)", "starting_structure": "a calculated one from the Alexandria database"}, "values": {"is_altermagnet": false, "largest_spin_moment_within_a_sphere_μB": 3.8}, "ground_state": {"method": "r²SCAN+U+rVV10", "program": "dft", "energy_above_hull_meV_per_atom": 129, "magnetic_order": "antiferromagnetic"}, "notes_on_the_results": {"notes": ["In the calculated order, spins are opposed in all of the Fe1–Fe2 pairs at 5.20 Å and in none at 5.76 Å. An element's sites are numbered as they come in the structure. The real crystal's pattern can be another.", "It isn't an altermagnet, since a translation takes one spin's atoms to the other's, which makes the two spins' bands the same at every k-point. None of the orders that were searched is one.", "The remaining notes are on the crystal's structure and ground state.", "The crystal's relaxation began in space group C2/m with 11 atoms in the primitive cell, and didn't keep that symmetry.", "The ground state's band edges weren't searched for again with spin–orbit coupling, so its gap with that may be too wide."]}}